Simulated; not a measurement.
{"formula": "YSc2In", "space_group": "I-4m2", "property": "plasma frequency and Fermi velocity", "method": {"name": "r²SCAN", "program": "The DFT code and BoltzTraP2 26.3.1", "known_error": "In our tests on 28 metals, its plasma frequencies missed the measured ones by 13% in the median and were mostly too high, most of all in the magnets Fe and FeSn, at 1.7 and 2.6 times the measured."}, "notes": ["BoltzTraP2 interpolated the bands from 1221 irreducible k-points. The sums over the Fermi surface are at 300 K, without spin–orbit coupling. The plasma frequency is Drude's, unscreened. All electrons are taken to have one mean free path λ, which isn't calculated. Correlations that make electrons heavier are left out.", "These are the figures of the magnetic order that is given, and can change much with that order.", "The remaining notes are on the crystal's structure and ground state.", "r²SCAN can give a metal moments that are too large, or that the real one lacks, and can choose the wrong order."], "structure": {"cell": {"a": 4.624, "c": 9.42}, "sites": [["Y", "2a", 0, 0, 0], ["Sc", "2b", 0, 0, 0.5], ["Sc", "2c", 0, 0.5, 0.25], ["In", "2d", 0, 0.5, 0.75]], "relaxed_in": "r²SCAN", "starting_structure": "a calculated one from the Alexandria database"}, "values": {"plasma_frequency_eV": 2.05, "rms_fermi_velocity_1e5_m_per_s": 2.99, "resistivity_times_mean_free_path_1e-16_ohm_m2": 37.3, "lowest_plasma_frequency_eV": 1.9, "highest_plasma_frequency_eV": 2.33, "resistivity_times_mean_free_path_along_best_axis_1e-16_ohm_m2": 29.9, "resistivity_times_mean_free_path_along_worst_axis_1e-16_ohm_m2": 42.6, "spin_polarisation_of_current_percent": -4}, "ground_state": {"method": "r²SCAN", "program": "dft", "energy_above_hull_meV_per_atom": 79, "magnetic_order": "ferromagnetic"}, "notes_on_the_results": {"notes": ["The plasma frequency is 1.90 eV in the ab plane and 2.33 along c, with a root mean square of 2.05.", "The resistivity times λ is 42.6 × 10⁻¹⁶ Ω m² in the ab plane and 29.9 along c, with a harmonic mean of 37.3.", "The mean plasma frequency is 1.42 eV for the majority spin and 1.48 eV for the minority spin, which add in squares. In these sums the two spins have 0.31 and 0.15 states per eV and atom, with root-mean-square velocities of 2.51 and 3.80 × 10⁵ m/s. With one relaxation time, the current's spin polarisation is 4%, in favour of the minority spin."]}, "run_times": {"this_property": ["r²SCAN single point with band energies, 7 runs (4 atoms, 2,304 k-points, spin-polarised): from 21 s (bands at 84 k-points) to 52 s (bands at 1,221 k-points) on 16 vCPUs (Intel Xeon), summing to 4.0 min.", "BoltzTraP2, band interpolation and Boltzmann transport, 4 runs (4 atoms, 8 bands): from 6 s (84 irreducible k-points) to 15 s (1,221 irreducible k-points) on 4 vCPUs (AMD EPYC), summing to 36 s.", "Together these used 67 vCPU-minutes."]}}